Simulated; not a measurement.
{"formula": "PdAu2Sn4", "space_group": "C2/m", "property": "relaxed structure and formation energy", "method": {"name": "r²SCAN", "program": "dft", "known_error": "On alloys and other crystals with few anions or none in our tests, it missed measured formation enthalpies by 0.05 eV per atom and volumes by 1.5% on average. Its competing phases and elements may have used any of our builds. Put on one zero, their energies agreed within 0.13 meV per atom in nine of ten, but about one magnetic run in fifty ended in another state."}, "notes": ["A learned potential took the relaxation's first steps, and DFT finished it. No distortion of lower symmetry was looked for, except any that an order of spins or orbitals brings, so the crystal may be unstable against one.", "The values with spin–orbit coupling rest on a further run, with no atom moved. All the others leave it out.", "The hull is built from a list of measured and predicted phases of these elements, in the same method. Most of those were relaxed by a learned potential and then loosely by DFT, which in a few left the potential's cell as it was.", "In our tests the cohesive energies of 22 transition metals missed by 0.4 eV per atom on average, and a compound carries its elements' errors in proportion.", "The states at the Fermi level are averaged over about 0.1 eV.", "A label such as Sn1 counts that element's sites, in the structure's order.", "The formation energy is relative to fcc Pd (ferromagnetic in r²SCAN, unlike the real metal; the moments lower that metal by about 10 meV per Pd atom), fcc Au and grey Sn.", "Our list of phases has no other structure of this formula, so none was compared.", "r²SCAN puts grey tin, the reference for Sn, about 0.1 eV per atom too far below white tin, the metal (against the real difference in Mehl et al., arXiv:2010.07168). So a metal's formation energy can be about 0.1 eV too high for each Sn atom, as our fit to measured intermetallics also finds, with a wide scatter. That changes its energy above the hull only where elemental Sn is a competing phase."], "structure": {"cell": {"a": 12.945, "b": 4.21, "c": 6.879, "beta": 120.64}, "sites": [["Pd", "2a", 0, 0, 0], ["Au", "4i", 0.259, 0, 0.2744], ["Sn", "4i", 0.1046, 0, 0.4587], ["Sn", "4i", 0.3765, 0, 0.0349]], "relaxed_in": "r²SCAN", "before_relaxation": {"source": "a calculated one from the Alexandria database", "space_group": "C2/m", "cell": {"a": 13.106, "b": 4.242, "c": 6.931, "beta": 120.59}, "sites": [["Pd", "2a", 0, 0, 0], ["Au", "4i", 0.2583, 0, 0.2753], ["Sn", "4i", 0.1039, 0, 0.4586], ["Sn", "4i", 0.3777, 0, 0.0385]]}}, "values": {"formation_energy_eV_per_atom": -0.231, "energy_above_hull_meV_per_atom": 0, "cohesive_energy_eV_per_atom": 3.66, "band_gap_eV": 0.0, "states_at_fermi_level_per_eV_per_atom": 0.33, "unenhanced_sommerfeld_coefficient_mJ_per_K2_per_mol_of_atoms": 0.78, "density_g_per_cm3": 10.04, "volume_Å3_per_atom": 23.04, "magnetic_order": "none", "formation_energy_with_spin_orbit_eV_per_atom": -0.238, "band_gap_with_spin_orbit_eV": 0.0, "states_at_fermi_level_with_spin_orbit_per_eV_per_atom": 0.33, "dimensions_of_bonding": 3, "is_polar": false, "nearest_neighbours_Å": {"Pd–Sn": 2.73, "Au–Sn": 2.75}, "neighbours": {"Pd": "6 Sn at 2.73 Å and 2 Au at 2.89 Å", "Au": "6 Sn at 2.75 to 2.87 Å and 1 Pd at 2.89 Å", "Sn1": "1 Pd at 2.73 Å, 3 Au (2 at 2.76 and 1 at 2.86 Å) and 1 Sn at 3.04 Å", "Sn2": "2 Pd at 2.73 Å and 3 Au (1 at 2.75 and 2 at 2.87 Å)"}, "shortest_distances_of_other_pairs_Å": {"Au–Au": 3.85}, "lowest_mixture_of_other_formulas": [{"formula": "Au2Sn3", "space_group": "Pnma", "share_of_atoms": 0.476, "formation_energy_eV_per_atom": -0.115, "structure_is_from": "our own calculations"}, {"formula": "Pd2AuSn4", "space_group": "R-3m", "share_of_atoms": 0.333, "formation_energy_eV_per_atom": -0.334, "structure_is_by_analogy": true}, {"formula": "PdAuSn2", "space_group": "P-3m1", "share_of_atoms": 0.191, "formation_energy_eV_per_atom": -0.327, "structure_is_from": "the Materials Project"}], "energy_above_that_mixture_meV_per_atom": -3}, "notes_on_the_results": {"notes": ["The relaxed crystal is itself among the listed phases, one from Alexandria.", "No lower state came from starting with parallel spins."]}, "run_times": {"relaxation_and_ground_state": ["The learned potential PET-MAD, first guess at the structure, which DFT may not use (7 atoms): 14 s on 4 vCPUs (AMD EPYC).", "r²SCAN single point, 4 runs (7 atoms): from 10 s (60 k-points, spin-polarised) to 20 s (225 k-points, spin-polarised, light settings) on 4 vCPUs (AMD EPYC), summing to 61 s.", "r²SCAN single point (7 atoms, 560 k-points): 11 s on 16 vCPUs (AMD EPYC).", "r²SCAN relaxation, 2 runs (7 atoms): 13 s (240 k-points, 6 steps) and 20 s (560 k-points, 5 steps) on 16 vCPUs (AMD EPYC).", "r²SCAN single point with band energies (7 atoms, 288 k-points, bands at 372 k-points): 14 s on 16 vCPUs (AMD EPYC).", "r²SCAN single point with density of states (7 atoms, 135 k-points, 1,080-point k-mesh for the density of states): 9 s on 16 vCPUs (AMD EPYC).", "r²SCAN+SOC single point with density of states (7 atoms, 135 k-points, 1,080-point k-mesh for the density of states): 38 s on 16 vCPUs (AMD EPYC).", "Together these used 33 vCPU-minutes."]}}